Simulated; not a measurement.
{"formula": "BaAg2TiF8", "space_group": "P2/m", "property": "band gap under pressure", "method": {"name": "r²SCAN, from cells of slightly less and more volume with the shape and atoms relaxed, at 0 K", "program": "dft", "known_error": "In our tests of r²SCAN on nine mostly stiff crystals without moments, the gap's dE/d ln V was on average 1.0 eV from the measured one and its dE/dP 7 meV per GPa, though a soft crystal's error per GPa can be many times that."}, "notes": ["The remaining notes are on the crystal's structure and ground state.", "r²SCAN puts Cu's and Ag's filled d levels too high, so such a compound's gap is typically 1 to 2 eV too narrow, and can close."], "structure": {"cell": {"a": 4.525, "b": 7.607, "c": 5.509, "beta": 96.06}, "sites": [["Ag", "2i", 0, 0.2541, 0], ["Ba", "1g", 0.5, 0, 0.5], ["Ti", "1h", 0.5, 0.5, 0.5], ["F", "2m", 0.0209, 0, 0.7538], ["F", "2n", 0.1547, 0.5, 0.2824], ["F", "4o", 0.3648, 0.3182, 0.6931]], "relaxed_in": "r²SCAN", "starting_structure": "a calculated one from the Alexandria database"}, "values": {"gap_slope_with_pressure_meV_per_GPa": -102, "gap_slope_with_log_volume_eV": 3.46, "least_direct_gap_slope_with_log_volume_eV": 2.07, "hydrostatic_bulk_modulus_GPa": 34.0}, "ground_state": {"method": "r²SCAN", "program": "dft", "energy_above_hull_meV_per_atom": 79, "band_gap_eV": 2.18, "magnetic_order": "none"}, "notes_on_the_results": {"notes": ["With 2% less and more volume (steps of 0.02 in ln V), and the shape and atoms relaxed, the pressure changes by +0.71 and −0.65 GPa, which is a bulk modulus of 34.0 GPa. Each 1% of volume changes a by 0.30%, b by 0.06% and c by 0.53%, and the angles too.", "The r²SCAN gap changes by −66 meV when squeezed and by +72 meV when stretched, so dE/d ln V is 3.46 eV and dE/dP is −101.8 meV per GPa.", "The least direct gap changes by −43 meV when squeezed and by +40 meV when stretched, so its dE/d ln V is 2.07 eV and its dE/dP is −60.9 meV per GPa."]}, "run_times": {"this_property": ["r²SCAN relaxation in a fixed cell, 7 runs (12 atoms, 216 k-points): from 11 s (2 steps) to 22 s (5 steps) on 16 vCPUs (AMD EPYC), summing to 1.9 min.", "r²SCAN single point with band energies, 3 runs (12 atoms, 48 k-points, bands at 76 k-points): 17 to 23 s each on 4 vCPUs (AMD EPYC), summing to 60 s.", "Together these used 35 vCPU-minutes."]}}